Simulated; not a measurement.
{"formula": "Ge7Si25", "space_group": "P1", "property": "point defect", "of": {"defect": "Sb on Ge's site", "site": ["Ge", "1a", 0.9951, 0.9949, 0.2534]}, "method": {"name": "HSE06 supercell at one k-point, with the atoms held where r²SCAN left them after a search in PBEsol, and corrected for its size", "program": "VASP 6.6.1, with our DFT code for the band gap and the permittivities, and pydefect 0.10.1 for the correction", "known_error": "Twenty donors' levels were 0.13 eV from measured ones on average, but the eight deeper than 0.1 eV were 0.3 off and the worst 1.2."}, "notes": ["Only the nearest neighbours are listed, so longer bonds may be left out.", "A shallow level's depth isn't the hybrid's own, since the model takes its mass and permittivity from the study in r²SCAN."], "caution": "Some of these results are doubtful; see the notes after them.", "structure": {"cell": {"a": 6.721, "b": 6.722, "c": 15.523, "alpha": 90, "beta": 90, "gamma": 70.53}, "sites": [["Ge", "1a", 0, 0, 0], ["Ge", "1a", 0.0003, 0.5004, 0.1248], ["Ge", "1a", 0.3725, 0.873, 0.7513], ["Ge", "1a", 0.3789, 0.8723, 0.2521], ["Ge", "1a", 0.8712, 0.3775, 0.2544], ["Ge", "1a", 0.8729, 0.3722, 0.751], ["Ge", "1a", 0.9951, 0.9949, 0.2534], ["Si", "1a", -0.0001, 0.4999, 0.3804], ["Si", "1a", -0.0005, 0.4994, 0.625], ["Si", "1a", -0.0003, 0.4998, 0.8767], ["Si", "1a", 0.3733, 0.3736, 0.3782], ["Si", "1a", 0.373, 0.3732, 0.6259], ["Si", "1a", 0.3732, 0.3735, 0.8771], ["Si", "1a", 0.3729, 0.8734, 0.5022], ["Si", "1a", 0.3786, 0.8727, 0.0012], ["Si", "1a", 0.3792, 0.3729, 0.1258], ["Si", "1a", 0.4953, 0.4953, 0.2525], ["Si", "1a", 0.4949, 0.4948, 0.7514], ["Si", "1a", 0.5003, 0.0002, 0.1249], ["Si", "1a", 0.4998, -0.0002, 0.3795], ["Si", "1a", 0.4995, -0.0004, 0.625], ["Si", "1a", 0.4999, -0.0003, 0.8775], ["Si", "1a", 0.5, 0.4998, 0.0009], ["Si", "1a", 0.4995, 0.4995, 0.5021], ["Si", "1a", 0.8705, 0.8768, 0.1257], ["Si", "1a", 0.8716, 0.3773, 0.9991], ["Si", "1a", 0.8722, 0.8719, 0.3808], ["Si", "1a", 0.8722, 0.8718, 0.8747], ["Si", "1a", 0.8733, 0.3726, 0.5026], ["Si", "1a", 0.8728, 0.8726, 0.6259], ["Si", "1a", 0.9948, 0.9947, 0.7506], ["Si", "1a", 0.9995, 0.9994, 0.503]], "relaxed_in": "r²SCAN", "starting_structure": "a calculated one from the Open Quantum Materials Database"}, "values": {"host_band_gap_eV": 1.06, "stable_charges": [1, 0], "transition_levels": [{"charges": "+1/0", "above_valence_band_eV": 1.04, "below_conduction_band_eV": 0.03, "kind": "shallow donor"}]}, "ground_state": {"method": "r²SCAN", "program": "our DFT code", "energy_above_hull_meV_per_atom": 6, "magnetic_order": "none"}, "notes_on_the_results": {"notes": ["Charges from +1 to −1 were calculated, in a supercell of 96 atoms whose images lie 11.0 Å apart. There, at one mean-value k-point, away from Γ, VASP relaxed ten defect structures with PBEsol, and then, with r²SCAN, the best at each charge that the defect held. A relaxation stops, often at its first step in the second functional, once it is predicted to gain under 4 meV more in the first or 8 meV in the second, and that gain is counted. One that runs out of steps may have up to 50 meV left. The size correction (after Kumagai and Oba) uses a static permittivity of 12.3. Of three sites it is on the one that is lowest at a charge of +1, by 0.01 and 0.04 eV in PBEsol. Its other charges were started only there, and on another site its levels may differ. Of the seven sites that Ge has, only three were calculated.", "VASP then ran HSE06 on two of the defect's structures and on the perfect cell, with the atoms held. Those are the states that were stable in r²SCAN or might become so, and the hybrid hasn't tested any other charge. The valence-band top is the perfect cell's highest level, moved by r²SCAN's step from its k-point to the true top, and the gap of 1.1 eV is HSE06's by our DFT code.", "As the Fermi level rises through the gap, the defect's charge goes from +1 to 0. (+1/0) is shallow: no deeper state of its electron was found, and a hydrogen-like model with a calculated band mass of 0.3 free-electron masses binds it by roughly 0.027 eV. No negative state was found to be stable in the gap.", "Counting from the valence-band top, the study from r²SCAN's energies, in the same gap, has (+1/0) shallow, about 0.027 eV from the conduction-band bottom by a hydrogen-like model.", "At a charge of +1, it has 2 Si at 2.56 Å and 2 Ge at 2.61 Å, where Ge had 2 Si at 2.39 Å and 2 Ge at 2.43 Å.", "In HSE06 some of the charge is in a band at a charge of 0, so that state is left out.", "At a charge of −1 the extra electrons spread widely from each of the search's usual starting structures that settled in PBEsol, whose conduction band lies too low. So four distorted starting structures were relaxed again at a k-point where that band lies 0.25 eV higher. None gave a settled structure with those electrons localised in the gap. A DX centre isn't ruled out.", "These further numbers aren't settled. A state at a charge of 0 isn't counted, since some of the charge is in a band. If it is counted, then by HSE06's own states, at +1 and 0, (+1/0) lies 0.10 eV inside the conduction band. The energy of so spread an electron depends on the cell. At its one k-point, the perfect crystal's lowest empty level lies 0.34 eV above the conduction-band bottom, and the electron gains up to 0.07 eV by exchange with itself.", "The remaining notes are on the crystal's structure and ground state.", "At its size, the gap in r²SCAN is typically 20 to 40% too narrow, by our tests, and can be under half the real one."]}, "run_times": {"this_property": ["Our DFT code, r²SCAN single point (32 atoms, 18 k-points): 12 s on 16 vCPUs (AMD EPYC).", "Our DFT code, HSE06 single point with band energies (32 atoms, 18 k-points, bands at 4 k-points): 5.1 min on 32 vCPUs (AMD EPYC).", "Our DFT code, r²SCAN single point with band energies (32 atoms, 40 k-points, bands at 4 k-points): 24 s on 16 vCPUs (AMD EPYC).", "Our DFT code, r²SCAN DFPT Γ-point phonons, permittivity and Born charges with their ground state (32 atoms, 32 k-points, 147-point k-mesh for the density and further k-points of its own for the field's response): 22 min on 16 vCPUs (AMD EPYC).", "pydefect, finite-size charge corrections, 10 runs: 2 to 4 s each on 4 vCPUs (AMD EPYC), summing to 30 s.", "Its runs, timed or not, include those on the perfect crystal, and the semilocal search for the defect's structures."]}}